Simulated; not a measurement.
{"formula": "Mg2P2O7", "space_group": "C2/m", "property": "point defect", "of": {"defect": "Cr on Mg's site"}, "method": {"name": "r²SCAN supercell at one k-point, searched from several starting structures in PBEsol, corrected for its size, and set against HSE06's band edges", "program": "VASP 6.6.1, with our DFT code for the band edges and the permittivity, and pydefect 0.10.1 for the correction", "known_error": "Twenty-nine levels of Ti to Cu, nearly all in tetrahedral semiconductors, were 0.2 eV from measured ones on average, but both in gaps of over 3.5 eV were 0.8 too high; formation energies were 0.5 eV off for Schottky and Frenkel pairs, nearly all in halides, and a like calculation of neutral oxygen vacancies was 0.8 eV off."}, "notes": ["Charges from +4 to −4 were calculated, in a supercell of 88 atoms whose images lie 9.8 Å apart. There, at one mean-value k-point, away from Γ, VASP relaxed 64 defect structures with PBEsol, and then, with r²SCAN, the best at each charge that the defect held. A relaxation stops, often at its first step in the second functional, once it is predicted to gain under 4 meV more in the first or 8 meV in the second, and that gain is counted. One that runs out of steps may have up to 50 meV left. The size correction (after Kumagai and Oba) uses a static permittivity of 6.1 to 11.6 by axis.", "Only the nearest neighbours are listed, so longer bonds may be left out.", "The remaining notes are on the crystal's structure and ground state.", "The gap in r²SCAN is typically 20 to 30% too narrow, by our tests."], "caution": "Some of these results are doubtful; see the notes after them.", "structure": {"cell": {"a": 6.462, "b": 8.288, "c": 4.507, "beta": 103.66}, "sites": [["Mg", "4g", 0, 0.3121, 0], ["P", "4i", 0.2198, 0, 0.4065], ["O", "2c", 0, 0, 0.5], ["O", "4i", 0.3811, 0, 0.7131], ["O", "8j", 0.2264, 0.1524, 0.2203]], "relaxed_in": "r²SCAN", "starting_structure": "a calculated one from the Materials Project"}, "values": {"stable_charges": null, "transition_levels": null, "formation_energy_with_fermi_level_at_valence_band_top_eV": null, "formation_energy_with_fermi_level_in_mid_gap_eV": null}, "ground_state": {"method": "r²SCAN", "program": "our DFT code", "energy_above_hull_meV_per_atom": 0, "magnetic_order": "none"}, "notes_on_the_results": {"notes": ["The band edges are HSE06's, by our DFT code, 7.5 eV apart. Aligned by the mean electrostatic potential, HSE06's valence-band top lies 0.88 eV below r²SCAN's, and its conduction-band bottom 0.31 eV above r²SCAN's, whose gap is 6.31 eV with the supercell's settings. Unless it is said below, a deep level stays put while those edges move, so its depth changes by that edge's shift.", "The defect's levels aren't settled, since at a charge of 0 a run didn't finish or didn't settle, and at a charge of −4 the whole cell rearranged. Started from the same rearrangement, the perfect supercell gains nothing that matters in PBEsol, so the rearrangement is the defect's own, and reaches too far for this cell.", "The study goes on without counting those runs of the defect, so none of the numbers below is settled. That leaves no calculated state at a charge of −4, though one there may be stable. It may lie far lower, so any formation energy below may be far too high, and any charge beyond those that were calculated is a guess. As the Fermi level rises through the gap, the defect's charge goes from +2 to +1, then 0, then −2, then −3. (+2/+1) lies 0.53 eV above the valence-band top and 6.97 eV below the conduction-band bottom. (+1/0) lies 3.82 eV above the valence-band top and 3.68 eV below the conduction-band bottom. (0/−2) lies 6.03 eV above the valence-band top and 1.47 eV below the conduction-band bottom. It takes more than one electron at once (negative U), and there the charge −1 lies 0.51 eV higher. (−2/−3) lies 7.12 eV above the valence-band top and 0.38 eV below the conduction-band bottom.", "At a charge of +2, with two unpaired electrons and 87% of the atoms' spin on one Cr, it has 6 O at 1.85 to 2.07 Å, where Mg had 6 O at 2.05 to 2.24 Å. At a charge of +1, with three unpaired electrons and 98% of the atoms' spin on one Cr, it has 6 O at 1.97 to 2.08 Å, where Mg had 6 O at 2.05 to 2.24 Å. At a charge of 0, with four unpaired electrons and 98% of the atoms' spin on one Cr, it has 4 O at 2.03 to 2.06 Å, where Mg had 6 O at 2.05 to 2.24 Å (of which 2 O are now 2.54 Å away). At a charge of −2, with four unpaired electrons and 96% of the atoms' spin on one Cr, it has 4 O at 1.95 to 2.30 Å and 1 P at 2.38 Å, where Mg had 6 O at 2.05 to 2.24 Å (of which 2 O are now 2.78 to 3.38 Å away), and lies 0.8 Å off the site, and one O atom has moved 1.0 Å away from the defect's site. At a charge of −3, with five unpaired electrons and 96% of the atoms' spin on one Cr, it has 4 O at 2.16 to 2.44 Å and 1 P at 2.55 Å, where Mg had 6 O at 2.05 to 2.24 Å (of which 2 O are now 2.75 to 2.97 Å away), and lies 0.5 Å off the site, and one O atom has moved 1.3 Å away from the defect's site.", "Formation energy, not settled: 0.55 eV with the Fermi level in mid-gap (−3.73 eV at the valence-band top and −2.69 eV at the conduction-band bottom), under the conditions of growth that favour the defect most, with chemical potentials, counted from the elements at 0 K, of −1.34 eV for Cr and −3.65 eV for Mg, in equilibrium with solid CrP₄ from the Materials Project, solid CrPO₄ from the Materials Project and solid Mg₃Cr₄(PO₄)₆ from OQMD. Where the energy is below zero, the defect would form until it had moved the Fermi level.", "At a charge of 0 the defect can capture a hole from the valence-band top, which frees 3.82 eV. Its luminescence isn't settled, since its levels aren't, so these numbers are only for information. The atoms then move, by 6.2 amu^½ Å in mass-weighted distance, and give 1.88 eV to phonons, so the emission peaks at 1.94 eV. Of that relaxation, 0.48 eV is the correction for the cell's size, mostly for the ions' polarisation beyond it. The motion and its forces are only those within the cell. By the forces that set off that motion, the phonons' mean energy is 61 meV, and so the Huang–Rhys factor is 31. That makes the band 0.80 eV wide at half its height in the cold, and 0.88 eV at 300 K. The two states' parabolas cross 0.50 eV up, which is the classical barrier to capture without light. Any error in HSE06's gap passes into these energies.", "At a charge of +2, 0 and −4 at least one starting structure didn't settle, or rearranged the whole cell, and is left out. Where Cr has a partly filled d or f shell, its levels are less sure, since r²SCAN misplaces such a shell.", "These further numbers aren't settled. A state at a charge of −4 isn't counted, since the whole cell rearranged. If it is counted, then by r²SCAN's own states, at +4, +3, +2, +1, 0, −1, −2, −3 and −4, (−2/−4) lies 1.09 eV below the conduction-band bottom.", "Another form of this crystal is 4 meV per atom lower, so this one may be unstable to a distortion that this supercell can't hold."]}, "run_times": {"this_property": ["Our DFT code, r²SCAN single point (11 atoms, 80 k-points): 5 s on 4 vCPUs (AMD EPYC).", "Our DFT code, HSE06 single point with band energies (11 atoms, 48 k-points, bands at 2 k-points): 16 s on 16 vCPUs (AMD EPYC).", "Our DFT code, r²SCAN single point with band energies (11 atoms, 192 k-points, bands at 4 k-points): 6 s on 4 vCPUs (AMD EPYC).", "Our DFT code, r²SCAN DFPT Γ-point phonons, permittivity and Born charges with their ground state (11 atoms, 80 k-points, further k-points of its own for the field's response): 13 s on 16 vCPUs (AMD EPYC).", "pydefect, finite-size charge corrections, 58 runs: 2 to 3 s each on 4 vCPUs, summing to 2.3 min.", "Its runs, timed or not, include those on the perfect crystal, and any on an element, but not those behind its hull of competing phases."]}}